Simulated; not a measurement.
{"formula": "C6H10Ba2O12S2", "space_group": "P2_1/m", "property": "refractive index and optical absorption", "method": {"name": "r²SCAN+rVV10 by independent particles, moved to HSE06's gap, without excitons, local fields, phonons or spin–orbit coupling", "program": "dft", "known_error": "In our tests on 54 crystals with direct gaps over 1.2 eV, it missed the refractive index measured below the gap by 3% on average, while Abbe numbers were about a quarter too high, and absorption near the edge was often only half the measured."}, "notes": ["Local fields, which are strong in a molecule or a molecular ion, would lower the index most along its bonds, and can halve the birefringence, though they hardly changed a carbonate's.", "Coordinates of k are in the reciprocal axes of the conventional cell.", "The remaining notes are on the crystal's structure and ground state.", "The gap in r²SCAN+rVV10 is typically 20 to 30% too narrow, by our tests."], "caution": "The crystal's structure or ground state is in some doubt; see the notes after the results.", "structure": {"cell": {"a": 5.591, "b": 16.729, "c": 7.71, "beta": 93.78}, "sites": [["Ba", "4f", 0.1677, 0.0304, 0.2837], ["H", "2e", 0.4884, 0.25, 0.8556], ["H", "2e", 0.7731, 0.25, 0.4448], ["H", "4f", 0.1698, 0.6414, 0.9647], ["H", "4f", 0.2585, 0.6647, 0.789], ["H", "4f", 0.3486, 0.627, 0.5561], ["H", "4f", 0.4246, 0.1804, 0.4517], ["C", "2e", 0.3291, 0.25, 0.7675], ["C", "2e", 0.9245, 0.25, 0.5389], ["C", "4f", 0.0161, 0.176, 0.5965], ["C", "4f", 0.2277, 0.1776, 0.7118], ["O", "4f", 0.1136, 0.6515, 0.8454], ["O", "4f", 0.0843, 0.6087, 0.4563], ["O", "4f", 0.1702, 0.0607, 0.9249], ["O", "4f", 0.3404, 0.0278, 0.6551], ["O", "4f", 0.4192, 0.6007, 0.1258], ["O", "4f", 0.4964, 0.6453, 0.6261], ["S", "4f", 0.3388, 0.0871, 0.7975]], "relaxed_in": "r²SCAN+rVV10", "starting_structure": "a measured one from the Crystallography Open Database"}, "values": {"refractive_index_at_long_wavelengths": 1.7, "electronic_permittivity": 2.89, "refractive_index_at_589_nm": 1.73, "refractive_index_at_589_nm_by_polarisation": {"at 32° from c": 1.59, "at 36° from a": 1.75, "along b": 1.85}, "birefringence_at_long_wavelengths": 0.219, "birefringence_at_589_nm": 0.258, "abbe_number": 29, "onset_of_direct_absorption_at_1_per_μm_eV": 4.81, "onset_above_band_gap_eV": 0.03, "onset_of_direct_absorption_at_10_per_μm_eV": 4.82, "direct_absorption_at_589_nm_per_μm": 0, "efficiency_of_an_ideal_solar_cell_0.5_μm_thick_by_direct_absorption_percent": 0.0}, "ground_state": {"method": "r²SCAN+rVV10", "program": "dft", "energy_above_hull_meV_per_atom": 148, "magnetic_order": "none"}, "notes_on_the_results": {"notes": ["Every transition is moved up by 0.84 eV, which makes the least direct gap 4.81 eV, as in HSE06. The band gap in HSE06 is 4.77 eV, and without phonons nothing is absorbed between the two.", "The transition across r²SCAN+rVV10's least direct gap, at the zone-boundary point k = (0.5, 0, −0.5), is allowed: its Kane energy 2|p|²/m is 1.38 eV, as a mean over polarisations. Another strong transition lies only 0.09 eV higher, and isn't counted.", "Some polarisation reaches 1 per μm at 4.81 eV, and at 5.34 eV all of them do, a spread of 0.53 eV. The first polarisation lies along b and the last at 37° from c, 90° apart.", "Up to 12 eV, the mean ε₂, smoothed by 0.1 eV, has peaks of 4.8 at 5.4 eV and 0.93 at 7.9 eV.", "The onsets share the error of HSE06's gap. In our tests on crystals other than halides to which it gave 4 to 6 eV, HSE06 missed 14 measured band gaps by 0.4 eV on average, nearly always too narrow, and 28 edges of absorption by as much, either way.", "The remaining notes are on the crystal's structure and ground state.", "The crystal's relaxation moved far from the starting structure."]}, "run_times": {"this_property": ["HSE06 single point with band energies (64 atoms, 8 k-points, bands at 4 k-points): 26 s on 32 vCPUs (AMD EPYC).", "r²SCAN+rVV10 single point with independent-particle optics (64 atoms, 24 k-points, 12-point k-mesh for the optics, 324 bands, k·p interpolation between the k-points): 55 s on 16 vCPUs (AMD EPYC).", "r²SCAN+rVV10 single point with independent-particle optics (64 atoms, 24 k-points, 1 k-point for the optics, 121 empty bands): 42 s on 16 vCPUs (AMD EPYC).", "Together these used 40 vCPU-minutes."]}}